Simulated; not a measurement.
{"formula": "SrNiIrAs2", "space_group": "I-4m2", "property": "magnetic moments under pressure", "method": {"name": "r²SCAN, from cells of slightly less and more volume with the shape and atoms relaxed, at 0 K", "program": "dft", "known_error": "In our tests of r²SCAN on three strongly magnetic metals, the net moment's fall with pressure was within 12% of the measured one in two of them, but three times too small in YFe₂, and in 29 crystals whose d ln m/d ln V was 1 or more, another meta-GGA found no magnetic order in half, and typically differed by a factor of two in the rest."}, "notes": ["The values leave out spin–orbit coupling.", "The remaining notes are on the crystal's structure and ground state.", "r²SCAN can give a metal moments that are too large, or that the real one lacks, and can choose the wrong order."], "caution": "The crystal's structure or ground state is in some doubt; see the notes after the results.", "structure": {"cell": {"a": 4.01, "c": 12.069}, "sites": [["Sr", "2a", 0, 0, 0], ["Ni", "2c", 0, 0.5, 0.25], ["Ir", "2d", 0, 0.5, 0.75], ["As", "4e", 0, 0, 0.3623]], "relaxed_in": "r²SCAN", "starting_structure": "a calculated one from the Alexandria database"}, "values": {"log_moment_slope_with_log_volume": 0.93, "hydrostatic_bulk_modulus_GPa": 81.0}, "ground_state": {"method": "r²SCAN", "program": "dft", "energy_above_hull_meV_per_atom": 67, "magnetic_order": "ferromagnetic", "kind_of_order_is_decided_in_this_method": false}, "notes_on_the_results": {"notes": ["With 2% less and more volume (steps of 0.02 in ln V), and the shape and atoms relaxed, in the same magnetic order, the pressure changes by +1.69 and −1.55 GPa, which is a bulk modulus of 81.0 GPa. Each 1% of volume changes a by 0.23% and c by 0.55%.", "The integral of the spin density's size, which is 0.22 μB per atom, changes by −1.70% when squeezed and by +2.04% when stretched, so d ln m/d ln V is 0.93. The net moment changes by −0.023 and +0.026 μB per formula unit.", "The remaining notes are on the crystal's structure and ground state.", "The magnetic order is undecided, since the lowest states are too close to rank with confidence."]}, "run_times": {"this_property": ["r²SCAN relaxation in a fixed cell, 7 runs (5 atoms, 864 k-points, spin-polarised): from 9 s (1 step) to 20 s (3 steps) on 16 vCPUs (AMD EPYC), summing to 1.7 min."]}}